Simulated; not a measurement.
{"material": "amorphous SiO₂/largely crystalline HfO₂ with an oxide layer of 50% Cs and 50% Nb", "family": "dipole layers between amorphous silica and largely crystalline hafnia", "design": {"dopant": "Cs", "codopant": "Nb", "share": 50}, "added_cations_1e14_per_cm2": {"Cs": 3.63, "Nb": 3.63}, "method": "Learned potentials made this structure. NEP89 quenched the two films, and PET-MAD relaxed them, and then, with every mass set to 25 u, melted the middle of the stack at 5000 K, held it at 3200 K for 4.5 ps, cooled it to 1400 K in 9 ps and then to 100 K, and relaxed it. r²SCAN at 500 eV (PAW, Γ point, dipole correction) then relaxed it for up to 12 steps, towards 0.12 eV/Å. Atoms tagged 0 stayed where the potentials put them, and those tagged 2 moved as one body. The undoped stacks' and crystalline oxides' values were calculated beforehand in the DFT code, with the same PAW files. A threshold shift is the vacuum step of a blank, which is the same stack with a layer of HfO₂, less this stack's.", "check_against_measurements": "This method missed its check: for six elements, differences between mean shifts were 0.32 V off, where 0.25 was allowed and predicting no change gives 0.44. That supports a large change's direction, and not its size. The other quantities are unchecked. No measured shift was compared for Cs. No measured shift was compared for Nb.", "limits": "There is no silicon channel, gate metal or fixed charge, and the layer was put at the interface by hand. The potentials have no explicit long-range electrostatics. PET-MAD's energies favour large dipoles more than r²SCAN's do, so it probably exaggerates differences between layers. The slab's free faces can set its gap. The melt's height is fixed by an assumed volume for each oxide, which the added thickness mostly repeats.", "note": "This is one small glass. Its step scatters from glass to glass by 0.6 to 1.2 V, depending on the layer, so only the mean of many is a prediction. A state's shares are as the DFT code divides it among the atoms, and another division would give other shares.", "zero_of_the_shifts": "The blank only adds HfO₂ to HfO₂, which should shift nothing, yet its vacuum step lies 0.26 ± 0.05 V from that of the stack with no layer, for an unknown cause. So the zero of these shifts is unsure by about that much, and those from the blank were mostly more negative than the measured ones.", "threshold_shift_of_all_cells_V": {"mean": -1.12, "standard_error": 0.103, "cells": 126, "mean_from_the_stack_with_no_layer": -0.86}, "r2SCAN": {"vacuum_step_hafnia_less_silica_eV": -2.857, "slab_gap_eV": 2.79, "highest_filled_state_shares": {"Si": 0.05, "O": 0.95, "Hf": 0.0, "Cs": 0.0, "Nb": 0.0}, "lowest_empty_state_shares": {"Si": 0.0, "O": 0.36, "Hf": 0.16, "Cs": 0.0, "Nb": 0.48}, "threshold_shift_V": 1.465, "largest_force_left_eV_per_angstrom": 0.118, "dopants": {"Cs": {"effective_coordination_number": 7.4, "oxygen_bond_angstrom": 3.222, "share_of_its_oxygens_on_Si": 0.46, "share_of_its_oxygens_on_Hf": 0.38}, "Nb": {"effective_coordination_number": 4.61, "oxygen_bond_angstrom": 1.923, "share_of_its_oxygens_on_Si": 0.14, "share_of_its_oxygens_on_Hf": 0.67}}, "Si_O_Si_bridges": 47, "oxygens_on_one_Si": 3, "O_O_bonds": 0}, "structure_from_the_learned_potentials": {"cell_angstrom": [10.5, 10.5, 30.0], "elements": "Si O O O O O O O O O Si Si O Si O O O O O Si O O Si Si Si O O Si O O O O O Si Si Si Si O O O Si O Si O O Si O Si O O O O O O O Si Si O O Si O Si Si O O Si O O O O O Si Hf Hf O Hf Hf O O O Hf O Hf O O O O O O O O O O O Hf Hf O O O O O O O O O O O Hf O O O Hf O Hf Hf O Hf O O Hf O Hf Hf O O Hf O O Hf O O Hf Hf O Hf O O O Hf O Hf O O Hf O O O Cs Cs Cs Nb O O O Nb Nb O O O O O O Nb Cs", "tags": "01001000000011111010000110011010001111010101011010101011001001100001111011121212221222222221112211222112122112121211121212221112211121211112122111111111111111111111", "positions_angstrom": [[1.001, 0.464, 6.204], [0.84, 9.366, 9.912], [0.733, 9.462, 5.577], [10.414, 1.648, 5.863], [2.384, 7.318, 10.372], [9.079, 9.995, 8.541], [3.467, 5.588, 7.416], [7.79, 6.24, 5.216], [2.524, 7.428, 5.591], [0.857, 7.606, 7.529], [3.625, 1.691, 6.668], [9.263, 5.832, 5.799], [9.078, 1.769, 12.351], [5.545, 10.284, 11.991], [7.034, 0.468, 12.02], [5.65, 4.671, 10.823], [7.323, 6.519, 11.598], [1.061, 4.887, 7.766], [0.768, 0.431, 12.58], [0.24, 6.236, 8.159], [2.949, 3.075, 7.154], [9.174, 3.035, 7.896], [0.988, 7.881, 5.926], [7.258, 4.966, 11.071], [2.151, 3.831, 11.173], [4.939, 6.402, 5.268], [7.831, 2.153, 5.838], [0.017, 1.541, 11.674], [0.066, 6.202, 9.769], [4.55, 7.909, 7.348], [2.561, 4.082, 9.617], [6.599, 3.22, 7.896], [0.977, 0.293, 7.81], [2.572, 4.368, 8.029], [7.554, 2.166, 11.763], [0.034, 10.464, 9.076], [1.099, 6.49, 10.974], [7.656, 8.883, 10.334], [10.41, 6.859, 5.206], [5.817, 8.623, 12.102], [3.802, 6.824, 6.383], [7.708, 2.309, 10.095], [9.294, 2.764, 6.272], [7.964, 4.833, 9.595], [5.089, 1.95, 6.0], [6.599, 7.814, 10.928], [0.995, 2.824, 11.557], [7.906, 3.385, 8.873], [2.556, 1.898, 14.124], [3.947, 0.714, 7.901], [4.838, 2.35, 9.727], [9.305, 6.053, 7.423], [10.33, 1.173, 10.104], [6.349, 5.993, 7.378], [1.6, 5.224, 11.82], [4.987, 3.212, 11.104], [7.565, 9.588, 8.872], [6.233, 4.165, 5.441], [0.616, 7.729, 11.935], [6.339, 5.727, 5.771], [6.504, 0.295, 8.646], [5.026, 0.821, 9.168], [1.726, 8.69, 11.052], [2.498, 0.951, 5.756], [7.126, 8.416, 7.853], [6.422, 2.822, 6.309], [9.533, 4.225, 5.546], [5.919, 2.494, 12.18], [5.679, 7.29, 9.691], [3.556, 3.439, 11.843], [4.814, 10.436, 10.512], [5.906, 7.376, 8.083], [1.783, 0.562, 20.706], [8.817, 1.975, 20.994], [5.384, 6.13, 18.901], [8.834, 7.07, 24.365], [5.338, 6.243, 20.875], [1.831, 8.324, 22.781], [4.058, 4.566, 21.078], [1.834, 0.349, 22.976], [3.583, 9.736, 23.264], [5.333, 8.324, 22.783], [7.702, 3.231, 17.796], [0.087, 5.92, 24.789], [3.583, 3.113, 24.736], [8.834, 5.597, 22.979], [0.084, 8.36, 24.737], [5.332, 3.073, 22.779], [7.08, 3.112, 24.735], [7.083, 8.362, 24.74], [3.585, 0.673, 24.789], [10.439, 4.507, 21.201], [3.524, 9.461, 17.334], [1.913, 5.583, 19.699], [3.584, 4.485, 23.264], [0.084, 9.734, 23.267], [1.926, 8.404, 19.054], [8.736, 3.343, 19.612], [0.084, 3.111, 24.734], [7.083, 0.672, 24.794], [1.834, 3.074, 22.779], [3.809, 7.463, 20.597], [0.16, 0.088, 16.759], [3.584, 5.922, 24.792], [3.779, 4.879, 16.35], [8.833, 8.324, 22.783], [5.336, 0.348, 22.975], [8.978, 8.749, 20.507], [3.061, 2.213, 20.511], [5.332, 5.599, 22.976], [8.147, 5.474, 18.39], [7.083, 9.735, 23.269], [10.058, 7.024, 20.45], [1.835, 7.069, 24.363], [5.034, 2.736, 20.463], [9.346, 2.646, 16.979], [7.065, 7.263, 18.278], [8.833, 0.348, 22.98], [1.656, 0.358, 18.785], [5.334, 1.82, 24.363], [6.951, 4.636, 21.193], [8.833, 1.82, 24.364], [5.333, 7.07, 24.365], [7.082, 5.923, 24.789], [3.351, 9.921, 21.147], [3.888, 9.225, 19.26], [5.569, 3.534, 18.711], [0.084, 0.672, 24.79], [1.835, 1.821, 24.363], [8.998, 0.524, 19.573], [0.221, 9.637, 21.176], [1.68, 7.269, 20.57], [7.082, 4.485, 23.264], [0.33, 1.951, 20.8], [0.085, 4.485, 23.264], [4.963, 0.64, 19.461], [7.281, 9.711, 21.103], [6.825, 1.713, 20.688], [8.717, 5.367, 20.352], [1.836, 5.599, 22.973], [10.419, 1.445, 18.175], [3.58, 8.363, 24.735], [8.833, 3.074, 22.781], [1.611, 3.725, 20.24], [7.369, 7.052, 20.436], [6.182, 6.658, 16.572], [6.572, 3.937, 16.314], [4.248, 6.399, 13.51], [0.874, 4.677, 15.918], [4.864, 1.441, 15.902], [5.309, 5.047, 17.189], [7.115, 1.266, 17.896], [8.33, 8.805, 18.604], [2.762, 9.461, 11.924], [6.794, 0.092, 19.32], [1.621, 9.33, 16.922], [2.172, 9.714, 15.014], [4.556, 0.157, 13.227], [5.834, 8.875, 18.83], [1.087, 3.072, 18.5], [0.957, 7.758, 16.554], [7.886, 3.903, 12.086], [2.545, 0.254, 13.509], [9.118, 9.262, 13.781]]}, "structure_after_r2SCAN": {"cell_angstrom": [10.5, 10.5, 30.0], "elements": "Si O O O O O O O O O Si Si O Si O O O O O Si O O Si Si Si O O Si O O O O O Si Si Si Si O O O Si O Si O O Si O Si O O O O O O O Si Si O O Si O Si Si O O Si O O O O O Si Hf Hf O Hf Hf O O O Hf O Hf O O O O O O O O O O O Hf Hf O O O O O O O O O O O Hf O O O Hf O Hf Hf O Hf O O Hf O Hf Hf O O Hf O O Hf O O Hf Hf O Hf O O O Hf O Hf O O Hf O O O Cs Cs Cs Nb O O O Nb Nb O O O O O O Nb Cs", "tags": "01001000000011111010000110011010001111010101011010101011001001100001111011121212221222222221112211222112122112121211121212221112211121211112122111111111111111111111", "positions_angstrom": [[1.001, 0.464, 6.204], [0.793, 9.358, 9.905], [0.733, 9.462, 5.577], [10.414, 1.648, 5.863], [2.419, 7.344, 10.283], [9.079, 9.995, 8.541], [3.467, 5.588, 7.416], [7.79, 6.24, 5.216], [2.524, 7.428, 5.591], [0.857, 7.606, 7.529], [3.625, 1.691, 6.668], [9.263, 5.832, 5.799], [9.1, 1.785, 12.345], [5.596, 10.297, 11.944], [7.085, 0.468, 11.985], [5.624, 4.658, 10.847], [7.32, 6.513, 11.602], [1.061, 4.887, 7.766], [0.834, 0.517, 12.546], [0.24, 6.236, 8.159], [2.949, 3.075, 7.154], [9.174, 3.035, 7.896], [0.988, 7.881, 5.926], [7.232, 4.963, 11.076], [2.178, 3.845, 11.16], [4.939, 6.402, 5.268], [7.831, 2.153, 5.838], [0.033, 1.592, 11.646], [0.099, 6.194, 9.779], [4.55, 7.909, 7.348], [2.596, 4.093, 9.617], [6.599, 3.22, 7.896], [0.977, 0.293, 7.81], [2.572, 4.368, 8.029], [7.576, 2.178, 11.746], [0.026, 10.478, 9.065], [1.174, 6.502, 10.942], [7.665, 8.866, 10.328], [10.41, 6.859, 5.206], [5.842, 8.64, 12.092], [3.802, 6.824, 6.383], [7.732, 2.3, 10.084], [9.294, 2.764, 6.272], [7.941, 4.832, 9.603], [5.089, 1.95, 6.0], [6.6, 7.8, 10.921], [0.94, 2.929, 11.535], [7.906, 3.385, 8.873], [2.583, 1.81, 14.28], [3.947, 0.714, 7.901], [4.843, 2.347, 9.72], [9.305, 6.053, 7.423], [10.357, 1.202, 10.086], [6.349, 5.993, 7.378], [1.721, 5.269, 11.815], [4.985, 3.188, 11.11], [7.565, 9.588, 8.872], [6.233, 4.165, 5.441], [0.72, 7.736, 11.923], [6.339, 5.727, 5.771], [6.504, 0.295, 8.646], [5.032, 0.827, 9.15], [1.767, 8.706, 10.977], [2.498, 0.951, 5.756], [7.126, 8.416, 7.853], [6.422, 2.822, 6.309], [9.533, 4.225, 5.546], [5.936, 2.463, 12.164], [5.672, 7.285, 9.693], [3.535, 3.326, 11.844], [4.843, 10.432, 10.49], [5.906, 7.376, 8.083], [2.428, 0.376, 20.339], [9.374, 1.782, 20.55], [5.969, 5.854, 18.485], [9.396, 6.823, 23.945], [5.884, 6.04, 20.442], [2.393, 8.078, 22.36], [4.629, 4.352, 20.656], [2.396, 0.103, 22.555], [4.145, 9.49, 22.844], [5.895, 8.078, 22.362], [8.273, 2.887, 17.351], [0.649, 5.674, 24.368], [4.145, 2.867, 24.315], [9.396, 5.351, 22.558], [0.646, 8.113, 24.317], [5.894, 2.827, 22.359], [7.642, 2.866, 24.314], [7.645, 8.116, 24.32], [4.147, 0.427, 24.369], [10.985, 4.224, 20.771], [4.025, 8.973, 16.844], [2.445, 5.382, 19.32], [4.146, 4.238, 22.844], [0.646, 9.488, 22.846], [2.367, 8.172, 18.65], [9.262, 3.128, 19.165], [0.646, 2.865, 24.313], [7.645, 0.426, 24.373], [2.396, 2.828, 22.359], [4.354, 7.248, 20.119], [0.604, -0.438, 16.728], [4.146, 5.676, 24.371], [4.378, 4.633, 15.956], [9.395, 8.078, 22.362], [5.898, 0.102, 22.554], [9.54, 8.528, 20.108], [3.667, 2.017, 20.154], [5.894, 5.352, 22.555], [8.722, 5.282, 17.964], [7.645, 9.489, 22.848], [10.605, 6.798, 20.054], [2.397, 6.823, 23.942], [5.645, 2.519, 20.044], [9.947, 2.233, 16.648], [7.6, 7.032, 17.865], [9.395, 0.102, 22.559], [2.501, 0.142, 18.426], [5.896, 1.574, 23.942], [7.51, 4.38, 20.774], [9.395, 1.574, 23.944], [5.895, 6.824, 23.944], [7.644, 5.677, 24.368], [3.922, 9.651, 20.76], [4.381, 9.043, 18.782], [6.183, 3.274, 18.29], [0.646, 0.426, 24.369], [2.397, 1.575, 23.942], [9.528, 0.288, 19.191], [0.785, 9.435, 20.766], [2.23, 7.054, 20.188], [7.644, 4.239, 22.844], [0.895, 1.698, 20.189], [0.647, 4.239, 22.843], [5.511, 0.395, 19.045], [7.83, 9.466, 20.704], [7.402, 1.465, 20.275], [9.268, 5.142, 19.906], [2.398, 5.353, 22.552], [11.096, 1.169, 17.871], [4.142, 8.117, 24.314], [9.395, 2.828, 22.36], [2.205, 3.507, 19.788], [7.919, 6.814, 20.034], [6.745, 6.456, 16.15], [7.19, 3.666, 15.891], [4.005, 6.937, 13.732], [1.295, 4.304, 15.304], [4.963, 1.378, 15.877], [5.929, 4.809, 16.732], [7.624, 0.951, 17.445], [8.809, 8.62, 18.227], [2.805, 9.515, 11.807], [7.36, -0.193, 18.889], [2.077, 8.838, 16.606], [2.403, 9.486, 14.742], [4.609, 0.198, 13.174], [6.334, 8.634, 18.403], [1.78, 2.841, 18.038], [1.528, 7.257, 16.107], [7.88, 3.901, 12.083], [2.628, 0.267, 13.42], [9.111, 9.235, 13.558]]}, "run_times": ["melt and quench of 2 cells with the learned potential PET-MAD, 64 runs (164 atoms): 2,175 to 7,073 s each on 4 vCPUs (AMD EPYC, Intel Xeon).", "r²SCAN relaxation, 127 runs (164 atoms): 113 to 1,420 s each on 16 vCPUs (AMD EPYC, Intel Xeon).", "HSE06 single point, 4 runs (164 atoms): 481 to 994 s each on 16 vCPUs (AMD EPYC, Intel Xeon)."]}